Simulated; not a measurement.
{"property": "binding of a point defect to a dislocation", "host": "SiC", "host_structure": "4H", "dislocation": "basal 90° Shockley partial", "burgers_vector": "1/3⟨1-100⟩, 1.78 Å long", "line": "⟨11-20⟩", "glide_plane": "(0001)", "core": "C core", "form": "glide set, with the double-period reconstruction", "defect": "Cr in place of Si", "series": ["Substitutes for Si, and its vacancy, at the basal 90° Shockley partial (C core; double period) in 4H-SiC, by defect", "Cr in place of Si at the dislocations of 4H-SiC, by dislocation"], "definition": "The defect's energy in the perfect crystal less that at its best place found at the core, each over the same cell without it, so that a positive value means attraction. The defect is defined by the atoms added and removed, and may take any shape. The main value has the Fermi level at the middle of each method's own gap, and on each side the charge that HSE06 makes stable there, among those found. The cores' own bands keep their filling.", "cell": "A periodic cell of 896 atoms, 12.3 Å long along the line, has two straight dislocations of opposite sign, joined by a ribbon of single Shockley stacking fault. Each lies 19 Å from the nearest other, and the cell was strained to cancel its mean stress, except along the line. The two cores are chemically unlike. One dislocation takes the defect.", "method": "Plane-wave PAW DFT in our DFT code, at 0 K, with no vibrations or spin–orbit coupling. Every run has a cutoff of 330 eV (the middle of its fade, and below the program's default for many elements) and Gaussian smearing of 0.01 eV. r²SCAN relaxed the structures, at its own lattice. The values in HSE06 and a dielectric-dependent r²SCAN hybrid (15.1% exact exchange, which is 1/ε∞ in r²SCAN) are single points on those. Each supercell's energy follows our DFT code's search for lower electronic states, magnetic ones included. The reference is a perfect supercell of 896 atoms with the same length along the line. Forces are under 0.02 eV/Å, at the k-point (¼, ¼, ¼). Charged cells have Kumagai and Oba's correction, with r²SCAN's static permittivity (a mean of 10.0), and the two cells are aligned by the potential at the atoms farthest from the cores. A charge counts only where our own test finds its carriers bound to the defect, and not spread through the cell or along a core. A carrier that only a hybrid's own relaxation would trap is missed.", "search": "At the core the learned potential PET-OMat made 64 relaxations, from unlike sites and from random leaps. At each charge of the main search another learned potential relaxed 44 starts. DFT relaxed 16 structures: the lowest of those and some sites picked for their strain or bonding, and at other charges its own lowest and some with a bond opened. The perfect crystal was searched likewise, with 10 in DFT.", "known_errors": "This kind of calculation missed its small check against measurements. In Si, r²SCAN binds neutral O 44% and neutral B 90% more strongly than measured, and neutral Au 53% more weakly, though measurements average over sites. A weaker check of sites, mostly against images of nitride alloys, passed with 9 of 10: in eight cases in GaN, AlN and diamond (four from one experiment) r²SCAN puts the solute on the observed side of the core, as its size alone would, and in GaN it picks the dislocation that gathers more Al, but not the one that gathers more Mg. Binding energies in other hosts, and the charge levels, are unchecked. In 15 repeats, a cell with 1.8 times the atoms changed r²SCAN's binding by 0.025 eV (3%) on average, and by up to 0.08 eV (20%) for a charged dopant in GaAs. In 5, a longer line changed it by 0.016 eV (1%) on average. In 29 random cases, two searches from different seeds, one twice as wide and neither with exchanges of atoms, gave main values within 0.05 eV in 25. For a vacancy and an interstitial in SiC they differed by 0.6 and 0.7 eV (19 and 66%). In 6 cases the energy at some charge differed by over 0.1 eV, so the other charges and the levels are less sure. On 67 bindings in 14 semiconductors, r²SCAN in VASP differed by 0.024 eV (2%) on average, and at most by 0.18 eV (43%), for Cu in InP. That leaves out five in which VASP ended in another spin state, and those in which it gave no value. In 58 tests of r²SCAN, PBEsol and RPBE on small cells, these settings gave forces within 0.5% of those at 600 eV with the default cores.", "charge": {"at_the_core": 0, "in_the_perfect_crystal": 0}, "binding_energy_eV": {"r²SCAN": 0.7, "HSE06": 0.7, "dielectric-dependent r²SCAN hybrid": 0.7}, "agreement": "All find attraction. They span 0.00 eV, or 0% of their mean size.", "second_code": {"about": "r²SCAN single points on the same structures and k-points, in VASP at 520 eV with its own PAW files and from the same starting moments, whose total was held during a warm-up in PBEsol, with the charge 0 on both sides.", "binding_eV": {"VASP": 0.71, "our DFT code": 0.7}}, "by_charge": {"+2": {"r²SCAN at the core": "leaves holes in a band", "r²SCAN in the perfect crystal": "4 C at 1.85–1.87 Å, 0.0 μB, and metastable, as freeing carriers to a band gains 0.38 eV"}, "+1": {"r²SCAN at the core": "leaves holes in a band", "r²SCAN in the perfect crystal": "4 C at 1.90–1.91 Å, 1.0 μB"}, "0": {"r²SCAN at the core": "4 C at 1.89–2.08 Å, 2.0 μB", "r²SCAN in the perfect crystal": "4 C at 1.95–1.96 Å, 2.0 μB", "binding_eV": {"r²SCAN": 0.7, "HSE06": 0.7}}, "−1": {"r²SCAN at the core": "4 C at 1.95–2.13 Å, 3.0 μB", "r²SCAN in the perfect crystal": "4 C at 2.00–2.02 Å, 3.0 μB", "binding_eV": {"r²SCAN": 1.28, "HSE06": 1.32}}, "−2": {"r²SCAN at the core": "4 C at 1.96–2.22 Å, 4.0 μB, but not stable while the clean core is neutral, so the core itself may hold these carriers", "r²SCAN in the perfect crystal": "4 C at 2.03–2.06 Å, 4.0 μB, and metastable, as freeing carriers to a band gains 0.13 eV"}}, "charge_levels": {"about": "Transitions between the charges that count, in eV above the perfect crystal's valence edge, so with no shallow, hydrogen-like ones. HSE06 has only the charges that r²SCAN makes stable, or nearly so, in or near its gap, at the core or in the crystal. The core's are given only within the window in which the clean core stays neutral, as judged by the clean array's bands and by opening a bond to trap two carriers.", "r²SCAN": {"crystal's_gap": 2.61, "in_the_perfect_crystal": {"0/−1": 2.19}, "window": [0.48, 2.4], "at_the_core": {"0/−1": 1.62}, "binding_eV_with_the_Fermi_level_at_the_window's_ends": [0.7, 1.28]}, "HSE06": {"crystal's_gap": 3.14, "in_the_perfect_crystal": {"+1/0": 0.01, "0/−1": 2.36, "−1/−2": 3.04}, "window": [0.49, 2.91], "at_the_core": {"0/−1": 1.73}, "binding_eV_with_the_Fermi_level_at_the_window's_ends": [0.7, 1.32]}}, "by_place": {"about": "r²SCAN's binding at each unlike place that it relaxed, with the charge 0 there and in the perfect crystal. The crystal has hexagonal and cubic sites, and the reference is the lower, so a place of the other sort includes their difference.", "columns": ["x from the core's middle (Å)", "y", "the clean site's volume (% over the crystal's)", "nearest atoms", "binding (eV)"], "rows": [[0.4, 0.6, 5.9, "4 C at 1.89–2.08 Å", 0.7], [-2.9, 0.6, 5.6, "4 C at 1.90–2.05 Å", 0.5], [2.9, 0.6, 7.4, "4 C at 1.91–2.05 Å", 0.47], [-0.4, 0.7, 3.0, "4 C at 1.88–2.04 Å", 0.47], [6.2, -9.4, 0.2, "4 C at 1.94 Å", -0.07, "between the dislocations"], [2.5, -1.9, -5.8, "4 C at 1.92–1.94 Å", -0.1]]}, "structures_in_r²SCAN": {"about": "Of the main states. Atoms are given in Å from the guest, with z along the line, and at the core y normal to (0001). The crystal's nearest neighbours are 1.89 Å apart. A Löwdin charge depends on its basis, and suits only a comparison of the two places.", "clean_core": {"period_ang": 6.16, "in_6.16_ang_of_line": {"rings_of_3_4_5_or_7_atoms": {"5": 4, "7": 8}, "atoms_without_their_four_usual_neighbours": {"C bonded to 1 C and 3 Si": 4}}, "shortest_and_longest_bonds_ang": {"Si–C": [1.82, 2.0], "C–C": [1.68, 1.69]}, "least_and_greatest_bond_angle_deg": [92, 136]}, "at_the_core": {"ang_from_the_core's_middle": 0.8, "side": "away from the extra half-plane (stretched)", "clean_site's_Voronoi_volume_percent_over_the_crystal's": 5.9, "clean_site's_neighbours": {"C": 4}, "electron's_potential_energy_at_the_clean_site_over_the_far_atoms'_eV": -0.14, "nearest_atoms": "4 C at 1.89–2.08 Å", "ang_off_its_site": 0.15, "host_atoms_that_moved_over_0.3_bonds": 0, "Lowdin_charge_e": 1.1, "moment_added_to_the_cell_muB": 2.0, "guest's_Hirshfeld_moment_muB": 2.09, "atoms": ["Cr 0.00 0.00 0.00", "C -1.00 -0.79 1.39", "C -0.35 1.96 0.33", "C 1.87 -0.69 0.45", "C 0.27 -0.83 -1.89", "C -2.48 -0.74 0.61", "Si 2.69 -0.02 -1.06", "Si 1.46 2.52 0.40", "Si -0.28 -2.63 -1.32", "Si -1.34 2.51 -1.19", "Si -0.92 -0.02 -3.02", "C 1.78 -0.78 -2.49", "Si -0.45 -2.61 1.78", "Si 2.52 -0.02 2.04", "C 2.40 1.88 -1.14", "Si -0.92 0.00 3.19", "Si 2.13 -2.55 0.39", "C -0.48 1.85 -2.77"]}, "in_the_perfect_crystal": {"nearest_atoms": "4 C at 1.95–1.96 Å", "ang_off_its_site": 0.03, "host_atoms_that_moved_over_0.3_bonds": 0, "Lowdin_charge_e": 1.12, "moment_added_to_the_cell_muB": 2.0, "guest's_Hirshfeld_moment_muB": 1.94, "relaxation_volume_from_the_cell's_pressure_ang3": 3.0, "atoms": ["Cr 0.00 0.00 0.00", "C 0.93 -0.61 -1.60", "C 0.93 -0.61 1.60", "C -1.85 -0.61 0.00", "C 0.00 1.96 0.00", "Si 0.90 -2.49 -1.55", "Si 0.90 -2.49 1.55", "Si -1.79 -2.49 0.00", "Si 0.00 0.04 -3.09", "Si 0.00 0.04 3.09", "Si -2.68 0.04 1.55", "Si -2.68 0.04 -1.55", "Si 2.68 0.04 -1.54", "Si 2.68 0.04 1.54", "C 0.00 -3.11 0.00", "Si -0.89 2.55 -1.54", "Si -0.89 2.55 1.54", "Si 1.78 2.55 0.00"]}}, "run_times": ["r²SCAN relaxation of the host alone in the dipole's cell, with a search for lower electronic states, in our DFT code (896 atoms): 516 s on 32 vCPUs (AMD EPYC).", "a search of a defect's sites and shapes, with the learned potential PET-OMat, 2 runs (896 atoms): 143 to 214 s each on 16 vCPUs (Intel Xeon).", "r²SCAN relaxation of the defect in the dipole's cell, with a search for lower electronic states, in our DFT code, 16 runs (896 atoms): 56 to 271 s each on one H100.", "relaxations with a learned potential, and not DFT, 10 runs (896 atoms): 5 to 12 s each on one shared H100.", "HSE06 single point of the defect in the dipole's cell, with a search for lower electronic states, in our DFT code, 4 runs (896 atoms): 124 to 169 s each on one H100.", "HSE06 single point of the host alone in the dipole's cell, with a search for lower electronic states, in our DFT code (896 atoms): 58 s on one H200.", "r²SCAN relaxation of carriers that the clean core traps, in the dipole's cell, with a search for lower electronic states, in our DFT code, 2 runs (896 atoms): 707 to 1,144 s each on 32 vCPUs (AMD EPYC).", "HSE06 single point of carriers that the clean core traps, in the dipole's cell, with a search for lower electronic states, in our DFT code (896 atoms): 91 s on one H200.", "dielectric-dependent r²SCAN hybrid single point of the defect in the dipole's cell, with a search for lower electronic states, in our DFT code (896 atoms): 192 s on one H100.", "dielectric-dependent r²SCAN hybrid single point of the host alone in the dipole's cell, with a search for lower electronic states, in our DFT code (896 atoms): 86 s on one H100.", "r²SCAN relaxation of the host alone in the perfect supercell, with a search for lower electronic states, in our DFT code (896 atoms): 455 s on 32 vCPUs (AMD EPYC).", "r²SCAN relaxation of the defect in the perfect supercell, with a search for lower electronic states, in our DFT code, 10 runs (896 atoms): 54 to 304 s each on one H100.", "HSE06 single point of the defect in the perfect supercell, with a search for lower electronic states, in our DFT code, 5 runs (896 atoms): 79 to 262 s each on one H100.", "HSE06 single point of the host alone in the perfect supercell, with a search for lower electronic states, in our DFT code (896 atoms): 61 s on one H200.", "dielectric-dependent r²SCAN hybrid single point of the defect in the perfect supercell, with a search for lower electronic states, in our DFT code (896 atoms): 127 s on one H100.", "dielectric-dependent r²SCAN hybrid single point of the host alone in the perfect supercell, with a search for lower electronic states, in our DFT code (896 atoms): 88 s on one H100."]}